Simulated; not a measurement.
{"formula": "Rb2MgSiS4", "space_group": "Fddd", "property": "orbital make-up of the electronic states", "method": {"name": "r²SCAN+rVV10, with Löwdin's projections of the states", "program": "our DFT code", "known_error": "In our tests on 61 crystals, our DFT code and VASP agreed within 0.05 eV on a centre and 1 point on a share nine times in ten, but another choice of orbitals often changes a share by 10 to 60% of itself, and typically moves a centre by 0.1 eV, or by 0.3 for an early metal's d and 0.7 for a metal's p."}, "notes": ["Our DFT code projects the states on free atoms' orbitals, made orthogonal by Löwdin's method, and our own script averages over energy, so counts and shares are approximate.", "A shell's centre is the mean energy of the middle 80% of its filled states, over all its element's atoms, and its marks are the means around their 10% and 90% points. Its count includes its share of the bonds, so a formally empty shell has one too.", "Energies are from the valence-band top, and states are counted down to −17 eV. A shell may have gaps between its marks, so its centre is a mean and needn't be a level. Weight in a distant band can pull a mark far out, and the centre too.", "The shares of the highest filled and the lowest empty state are means over any states that are degenerate with them. Those within 0.3 eV can differ, since a flatter band nearby can outweigh that state.", "These states are calculated without spin–orbit coupling, which would split Rb 4p.", "The remaining notes are on the crystal's structure and ground state.", "The gap in r²SCAN+rVV10 is typically 20 to 30% too narrow, by our tests."], "caution": "Some of these results are doubtful; see the notes after them.", "values": {"filled_shells": {"Rb 4p": {"electrons_per_atom": 6.0, "centre_eV": -10.47, "lower_mark_eV": -10.6, "upper_mark_eV": -10.4}, "Si 3p": {"electrons_per_atom": 2.3, "centre_eV": null, "lower_mark_eV": null, "upper_mark_eV": -3.2}, "S 3p": {"electrons_per_atom": 5.0, "centre_eV": -1.81, "lower_mark_eV": -4.2, "upper_mark_eV": -0.5}}, "shares_within_0.3_eV_of_the_valence_band_top_percent": {"S 3p": 98, "the rest": 2}, "shares_within_0.3_eV_of_the_conduction_band_bottom_percent": {"S 3p": 6, "the rest": 94}, "shares_of_the_highest_filled_state_percent": {"S 3p": 99, "the rest": 1}, "shares_of_the_lowest_empty_state_percent": {"S 3p": 4, "the rest": 96}}, "structure": {"origin_choice": 2, "cell": {"a": 5.804, "b": 13.172, "c": 23.694}, "sites": [["Rb", "16g", 0.125, 0.125, 0.303], ["Mg", "8a", 0.125, 0.125, 0.125], ["Si", "8b", 0.125, 0.125, 0.625], ["S", "32h", 0.0904, 0.2803, 0.824]], "relaxed_in": "r²SCAN+rVV10", "starting_structure": "a calculated one from the Alexandria database"}, "ground_state": {"method": "r²SCAN+rVV10", "program": "our DFT code", "energy_above_hull_meV_per_atom": 58, "magnetic_order": "none"}, "notes_on_the_results": {"notes": ["Part of Si 3p lies far down, among the s bands, which pull its lower mark down to −12.0 eV, and can pull its centre too, which comes out at −6.52 eV, so neither is given as a value.", "The highest energy at which Rb 4p holds most of the states is −10.28 eV, and the next band begins 4.00 eV above that.", "The rest of the states lies in shells that aren't named, such as most elements' outer s, or in no orbital, as between the atoms. At the conduction-band bottom it is so large that the named shells are a poor description. Most metals' empty p shells aren't projected on, so their neighbours' counts and shares take in part of that weight."]}, "run_times": {"this_property": ["Our DFT code, r²SCAN+rVV10 single point with density of states (16 atoms, 5×5×5 k-mesh, 11×11×11 k-mesh for the density of states): 83 s on 16 vCPUs (Intel Xeon)."]}}